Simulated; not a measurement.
{"material": "amorphous Si₆₀Bi₂₅Hf₁₅ oxide", "nominal_atomic_percent": {"Bi": 8.7, "Hf": 5.22, "O": 65.22, "Si": 20.87}, "how_its_cells_were_made": "The learned potential PET-MAD-S 1.6 cooled 6 melts of about 100 atoms (starting temperature 4000 to 4400 K) at 88 to 97 K/ps, with its pressure corrected to DFT's, to 45% of their starting temperature, and then to 300 K in a few ps. VASP, in r²SCAN+rVV10 without spin, then relaxed each glass's atoms and volume at 0 K. Springs kept the hot anions from pairing. So fast a quench leaves more disorder than a real glass has, and the composition may really crystallise or unmix.", "cell": "Number 4 of 6. One cell's values scatter about the glass's.", "atoms_in_the_cell": {"Bi": 8, "Hf": 5, "O": 64, "Si": 21}, "structure": {"method": "A learned potential's quench, last relaxed in r²SCAN+rVV10 by our DFT code.", "cubic_cell_side_angstrom": 11.289, "positions_angstrom": {"Bi": [[7.1, 8.65, 6.78], [6.79, 7.53, 0.85], [2.52, 4.51, 9.47], [4.34, 10.42, 1.16], [7.99, 4.84, 9.45], [10.21, 6.85, 11.0], [1.91, 1.22, 7.48], [10.26, 7.01, 3.25]], "Hf": [[1.94, 8.67, 10.33], [6.74, 0.38, 3.42], [5.99, 10.38, 9.5], [3.63, 8.94, 7.0], [5.85, 1.95, 11.17]], "O": [[2.49, 5.78, 5.42], [11.1, 11.2, 1.92], [9.41, 4.25, 11.02], [10.21, 3.47, 7.52], [9.52, 5.84, 8.23], [3.66, 8.34, 3.46], [7.26, 4.92, 4.19], [3.22, 1.41, 5.12], [9.51, 10.06, 6.48], [9.48, 1.87, 1.11], [4.71, 0.28, 10.53], [11.26, 5.35, 6.05], [2.48, 1.38, 0.95], [4.98, 5.14, 5.5], [7.91, 9.59, 9.41], [8.41, 10.9, 4.13], [9.26, 8.46, 4.46], [7.35, 0.55, 10.42], [0.92, 5.0, 3.47], [9.46, 0.32, 8.73], [2.53, 9.08, 8.57], [4.28, 3.14, 0.51], [0.22, 1.19, 10.93], [7.24, 3.21, 0.55], [3.41, 4.47, 7.58], [1.99, 10.28, 3.18], [2.3, 9.02, 5.53], [7.7, 6.67, 10.43], [5.3, 8.97, 5.51], [3.72, 11.21, 7.03], [6.03, 2.68, 9.23], [5.8, 9.26, 11.27], [0.92, 7.89, 3.46], [3.96, 7.0, 7.13], [1.7, 3.87, 1.1], [7.29, 2.28, 3.61], [9.35, 7.71, 1.46], [5.13, 2.2, 6.76], [9.18, 3.41, 5.06], [11.02, 10.55, 4.44], [5.88, 0.76, 1.63], [7.01, 6.61, 6.28], [0.47, 11.05, 7.62], [1.58, 3.33, 5.27], [0.72, 5.11, 8.62], [7.74, 2.62, 7.18], [5.46, 9.01, 8.13], [2.33, 1.61, 9.52], [5.07, 6.36, 0.41], [9.94, 1.26, 6.34], [8.94, 4.03, 2.44], [5.55, 0.3, 4.94], [2.88, 5.99, 1.85], [3.15, 2.91, 3.01], [3.21, 8.35, 0.66], [0.06, 8.48, 10.41], [1.05, 1.41, 3.64], [6.44, 0.34, 7.91], [5.95, 7.08, 3.85], [0.26, 6.11, 1.28], [2.1, 10.56, 10.93], [2.66, 6.49, 10.45], [9.55, 10.76, 11.25], [5.89, 9.63, 2.96]], "Si": [[8.79, 3.34, 0.95], [0.65, 11.18, 3.28], [1.8, 0.83, 10.85], [6.37, 1.95, 7.82], [1.2, 4.9, 5.07], [9.55, 10.0, 4.81], [2.26, 2.3, 4.21], [10.18, 11.28, 7.33], [8.62, 10.94, 9.94], [5.19, 8.53, 3.94], [10.4, 0.63, 0.67], [10.76, 5.01, 7.6], [9.21, 2.68, 6.5], [6.3, 5.94, 4.99], [3.54, 6.76, 0.57], [3.73, 5.59, 6.45], [2.15, 8.81, 3.94], [2.97, 2.87, 1.38], [1.44, 5.27, 1.93], [8.13, 3.62, 3.82], [4.52, 0.92, 5.97]]}}, "density": {"method": "The volume that VASP's r²SCAN+rVV10 gave after the learned potential's quench.", "known_error": "It was 4% from the measured density (root mean square) in 45 oxide glasses and dense films.", "g_per_cm3": 4.82}, "thermal_conductivity": {"method": "Calculated by the harmonic theory of Allen and Feldman, in r²SCAN+rVV10 without spin, by our plane-wave PAW DFT code. That relaxed the cell's atoms again at its volume, to 0.003 eV/Å, and found its force constants by perturbation theory, at 500 eV and Γ. They were interpolated to 4×4×4 wavevectors, with the long-ranged forces of the Born charges. A mode's diffusivity sums its couplings to the others by the heat flux, and we gave that sum's delta function a Gaussian's standard deviation of 1.3 meV, which is four spacings of the lower half of the modes. The modes have Bose–Einstein statistics, and the structure is frozen at every temperature. Anharmonicity, the long free paths of sound waves, any electrons' heat and a film's interfaces are left out.", "known_error": "It usually reads low, and it failed its check on films. For about 55 bulk oxide glasses at room temperature, it gave a median 0.8 of the measured value, and 0.65 to 1.1 for eight in ten. About a quarter of those were measured as diffusivities, which we multiplied by our own heat capacities. For 19 oxide and nitride films the median was 0.8 too, but that range was 0.5 to 1.6, and it predicted the changes between one laboratory's films no better than assuming none. In–Zn and In–Ga–Zn oxides read 0.45 to 0.75, and no oxide of Hf or Zr could be checked. Other temperatures are nearly unchecked, and the cold values can be much lower still, as Si₃N₄'s was at 100 K.", "at_300_k_w_per_m_k": 0.574, "along_x_y_and_z_at_300_k_w_per_m_k": [0.619, 0.517, 0.585], "by_temperature_w_per_m_k": {"100 K": 0.312, "150 K": 0.413, "200 K": 0.484, "250 K": 0.535, "300 K": 0.574, "400 K": 0.627, "500 K": 0.66, "600 K": 0.682}}, "dielectric_response": {"method": "Perturbation theory in r²SCAN+rVV10 by our DFT code, on a shifted 2×2×2 mesh, with the ions' part from the harmonic modes at Γ. One soft mode can dominate that part in a cell.", "known_error": "These weren't themselves checked against measurements. In 356 oxide cells both constants were a median 2% above those of a method in VASP, whose static constant erred by about 25% against measured oxides. That one was 1.6 to 1.8 times too high for five of nine films with much La or Zr, and only 0.4 to 0.6 of the four highest measured constants, those of Nb₂O₅, SrTa₂O₆, LaLuO₃ and a bismuth borate.", "electronic_dielectric_constant": 3.03, "static_dielectric_constant": 8.04, "mean_born_charges_e": {"Bi": 3.58, "Hf": 4.58, "O": -1.94, "Si": 3.46}}, "run_times": ["r²SCAN+rVV10 relaxation, perturbation theory with a field and Allen–Feldman sums in our DFT code (98 atoms): 546 s on 16 vCPUs (AMD EPYC)."]}